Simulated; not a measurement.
{"formula": "MnWO4", "space_group": "P2/c", "property": "the elastic constants, and the bulk, shear and Young's moduli", "method": {"name": "small strains, starting from the crystal as relaxed in r²SCAN", "program": "our DFT code", "run_in": "r²SCAN", "as_run": ["Our DFT code strained the relaxed crystal, in r²SCAN."], "in_general": "The cell is strained slightly along each independent direction, its atoms are relaxed, and the elastic constants are read from the stresses, in the ground state's own method and magnetic order. The moduli are Hill's means for a dense polycrystal at 0 K. They say how a perfect crystal gives at first, and nothing of when it yields or breaks. Our DFT code, VASP or ABINIT gives the forces and stresses, and our own scripts fit the constants to them. Outside our DFT code they also relax the atoms, and they correct VASP's stress for its cutoff."}, "notes": ["Our DFT code strained the relaxed crystal, in r²SCAN."], "values": {"bulk_modulus_in_GPa": 139, "shear_modulus_in_GPa": 56, "Young's_modulus_in_GPa": 149}, "structure": {"cell": {"a": 4.777, "b": 5.749, "c": 4.981, "beta": 91.04}, "sites": [["Mn", "2e", 0, 0.1802, 0.25], ["W", "2f", 0.5, 0.6802, 0.25], ["O", "4g", 0.2461, 0.1253, 0.6024], ["O", "4g", 0.287, 0.3954, 0.0589]], "relaxed_in": "r²SCAN", "starting_structure": "a measured one from the Crystallography Open Database"}, "notes_on_the_results": {"notes": ["Elastic constants in GPa (atoms relaxed under strains of about 1%, x along a and y in the plane of a and b): C₁₁ = 205, C₁₂ = 94.6, C₁₃ = 109, C₂₂ = 190, C₂₃ = 97.5, C₃₃ = 277, C₄₄ = 66.1, C₅₅ = 73.3, C₆₆ = 37.1, C₁₅ = 7.0, C₂₅ = −7.7, C₃₅ = 16.3, C₄₆ = −15.0.", "A polycrystal, by Hill's mean: bulk modulus 139 GPa, shear modulus 56.4 GPa, Young's modulus 149 GPa, Poisson's ratio 0.32."]}, "run_times": {"this_calculation": ["Our DFT code, r²SCAN relaxation in a fixed cell for the elastic constants, 9 runs (24 atoms, 72 k-points, spin-polarised): from 32 s (4 steps) to 2.6 min (8 steps) on 16 vCPUs, summing to 13 min."]}}